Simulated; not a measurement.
{"formula": "MgAl2O4", "space_group": "Fd-3m", "property": "point defect", "of": {"defect": "Si on Al's site"}, "method": {"name": "DD-RSH-CAM supercell at one k-point, with the atoms relaxed from where r²SCAN left them after a search in PBEsol, and corrected for its size, with r²SCAN's changes of energy in a larger supercell of 182 atoms", "program": "VASP 6.6.1, with our DFT code for the band gap and the permittivities, and pydefect 0.10.1 for the correction", "known_error": "Seventeen donors' levels were 0.19 eV from measured ones on average, but the six deeper than 0.1 eV were 0.4 off and the worst 1.7; those tests had no larger supercell and no relaxation in the hybrid."}, "notes": ["Charges from +1 to −1 were calculated, in a supercell of 84 atoms whose images lie 9.9 Å apart. There, at one mean-value k-point, away from Γ, VASP relaxed nine defect structures with PBEsol, and then, with r²SCAN, the best at each charge that the defect held. A relaxation stops, often at its first step in the second functional, once it is predicted to gain under 4 meV more in the first or 8 meV in the second, and that gain is counted. One that runs out of steps may have up to 50 meV left. The size correction (after Kumagai and Oba) uses a static permittivity of 7.9.", "Only the nearest neighbours are listed, so longer bonds may be left out.", "In our tests on nine oxides of Zn, Cd or main-group metals, DD-RSH-CAM's gap was always wider than the measured one, by 0.7 eV on average. So this gap may be too wide, and levels may lie nearer one edge or both than is given.", "The remaining notes are on the crystal's structure and ground state.", "The gap in r²SCAN is typically 20 to 30% too narrow, by our tests."], "caution": "Some of these results are doubtful; see the notes after them.", "structure": {"origin_choice": 2, "cell": {"a": 8.085}, "sites": [["Mg", "8a", 0.125, 0.125, 0.125], ["Al", "16d", 0.5, 0.5, 0.5], ["O", "32e", 0.2636, 0.2636, 0.2636]], "relaxed_in": "r²SCAN", "starting_structure": "a measured one from the Crystallography Open Database"}, "values": {"host_band_gap_eV": 9.3, "stable_charges": [1, -1], "further_charges_may_be_stable": true, "transition_levels": [{"charges": "+1/-1", "above_valence_band_eV": 8.46, "below_conduction_band_eV": 0.84}]}, "ground_state": {"method": "r²SCAN", "program": "our DFT code", "energy_above_hull_meV_per_atom": 0, "magnetic_order": "none"}, "notes_on_the_results": {"notes": ["VASP then relaxed the perfect cell and three of the defect's structures in DD-RSH-CAM, on the same lattice. The perfect cell's atoms moved by up to 0.01 Å, which gained 0.04 eV, and the defect's structures were given the same moves beforehand. The valence-band top is the perfect cell's highest level, moved by r²SCAN's step from its k-point to the true top. The gap of 9.30 eV is DD-RSH-CAM's by our DFT code on r²SCAN's structure, less the 0.02 eV by which relaxing narrowed it at the cell's k-point. DD-RSH-CAM's share of exact exchange falls from 100% at short range to 34% at long range, which is the inverse of the crystal's electronic permittivity, and is half way between at 0.3 Å.", "With r²SCAN, VASP also relaxed the states that are stable or nearly so in a larger supercell, of 182 atoms whose images lie 12.8 Å apart, and corrected them likewise. That changed their energies by −0.04 eV at +1, −0.01 eV at 0 and −0.08 eV at −1. DD-RSH-CAM wasn't run in that cell, and its energies at those charges are given the same changes.", "As the Fermi level rises through the gap, the defect's charge goes from +1 to −1. (+1/−1) lies 8.46 eV above the valence-band top and 0.84 eV below the conduction-band bottom. It takes more than one electron at once (negative U), and there the charge 0 lies 0.76 eV higher by a hydrogen-like estimate.", "Counting from the valence-band top, the study from r²SCAN's energies, in HSE06's gap of 7.2 eV, has (+1/0) at 6.68 eV. That puts (+1/0) 0.50 eV below HSE06's conduction-band bottom. That study's energy at a charge of 0 isn't plain r²SCAN's, whose self-interaction tends to spread a carrier. The trapped electron's energy is taken from its orbital, as calculated in the same structure without that carrier. Not all of that study's levels are settled.", "At a charge of +1, it has 6 O at 1.80 Å, where Al had 6 O at 1.91 Å. At a charge of −1, it has 3 O at 1.77 to 1.83 Å, where Al had 6 O at 1.91 Å, and one O atom has moved 0.8 Å away from the defect's site.", "The defect's own relaxation in DD-RSH-CAM gained 0.01 eV at +1, 0.05 eV at 0 and 0.09 eV at −1. With self-interaction taken out, the study in r²SCAN traps an electron 0.50 eV from the conduction-band bottom, at a charge of 0. Methods can differ by half an eV or more on such a carrier, even on one structure.", "No starting structure put a second electron into the first one's distortion, so a state with two may lie lower than any here, which would deepen its level or add one.", "A charge of 0 came out stable in r²SCAN, and here its energy is only an estimate, so the level that skips it may be false."]}, "run_times": {"this_property": ["Our DFT code, r²SCAN DFPT permittivity and Born charges with their ground state (14 atoms, 4×4×4 k-mesh, 4×4×4 k-mesh for the density and further k-points of its own for the field's response): 6 s on 4 vCPUs (Intel Xeon 6975P-C).", "Our DFT code, RPA@r²SCAN dielectric matrix at one q-point with its ground state (14 atoms, 4 k-points, 1,186 empty bands, 150 eV screening cutoff): 5 s on 16 vCPUs (AMD EPYC).", "Our DFT code, DD-RSH-CAM single point (14 atoms, 4×4×4 k-mesh): 6 s on 16 vCPUs (AMD EPYC).", "Our DFT code, DD-RSH-CAM's screened stand-in single point with band energies (14 atoms, 4×4×4 k-mesh, bands at 1 k-point): 36 s on 16 vCPUs (Intel Xeon).", "Our DFT code, r²SCAN single point (14 atoms, 4×4×4 k-mesh): 5 s on 4 vCPUs (AMD EPYC).", "Our DFT code, HSE06 single point with band energies (14 atoms, 4×4×4 k-mesh, bands at 1 k-point): 14 s on 16 vCPUs (AMD EPYC).", "Our DFT code, r²SCAN single point with band energies (14 atoms, 5×5×5 k-mesh, bands at 4 k-points): 4 s on 4 vCPUs (AMD EPYC).", "Our DFT code, r²SCAN DFPT Γ-point phonons, permittivity and Born charges with their ground state (14 atoms, 4×4×4 k-mesh, 4×4×4 k-mesh for the density and further k-points of its own for the field's response): 30 s on 4 vCPUs (AMD EPYC).", "pydefect, finite-size charge corrections, 16 runs: 2 to 4 s each on 4 vCPUs (AMD EPYC), summing to 42 s.", "Its runs, timed or not, include those on the perfect crystal, and the semilocal search for the defect's structures."]}}